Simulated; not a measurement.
{"material": "amorphous SiO₂/largely crystalline HfO₂ with an oxide layer of 75% Ga and 25% La", "family": "dipole layers between amorphous silica and largely crystalline hafnia", "design": {"dopant": "Ga", "codopant": "La", "share": 25}, "added_cations_1e14_per_cm2": {"Ga": 5.44, "La": 1.81}, "method": "Learned potentials made this structure. NEP89 quenched the two films, and PET-MAD relaxed them, and then, with every mass set to 25 u, melted the middle of the stack at 5000 K, held it at 3200 K for 4.5 ps, cooled it to 1400 K in 9 ps and then to 100 K, and relaxed it. r²SCAN at 500 eV (PAW, Γ point, dipole correction) then relaxed it for up to 12 steps, towards 0.12 eV/Å. Atoms tagged 0 stayed where the potentials put them, and those tagged 2 moved as one body. The undoped stacks' and crystalline oxides' values were calculated beforehand in the DFT code, with the same PAW files. A threshold shift is the vacuum step of a blank, which is the same stack with a layer of HfO₂, less this stack's.", "check_against_measurements": "This method missed its check: for six elements, differences between mean shifts were 0.32 V off, where 0.25 was allowed and predicting no change gives 0.44. That supports a large change's direction, and not its size. The other quantities are unchecked. No measured shift was compared for Ga.", "limits": "There is no silicon channel, gate metal or fixed charge, and the layer was put at the interface by hand. The potentials have no explicit long-range electrostatics. PET-MAD's energies favour large dipoles more than r²SCAN's do, so it probably exaggerates differences between layers. The slab's free faces can set its gap. The melt's height is fixed by an assumed volume for each oxide, which the added thickness mostly repeats.", "note": "This is one small glass. Its step scatters from glass to glass by 0.6 to 1.2 V, depending on the layer, so only the mean of many is a prediction. A state's shares are as the DFT code divides it among the atoms, and another division would give other shares.", "zero_of_the_shifts": "The blank only adds HfO₂ to HfO₂, which should shift nothing, yet its vacuum step lies 0.26 ± 0.05 V from that of the stack with no layer, for an unknown cause. So the zero of these shifts is unsure by about that much, and those from the blank were mostly more negative than the measured ones. This layer's mean shift is negative from the blank and positive from the stack with no layer, so the calculation doesn't show which way it moves a threshold.", "threshold_shift_of_all_cells_V": {"mean": -0.151, "standard_error": 0.07, "cells": 128, "mean_from_the_stack_with_no_layer": 0.114}, "r2SCAN": {"vacuum_step_hafnia_less_silica_eV": -1.487, "slab_gap_eV": 4.043, "highest_filled_state_shares": {"O": 0.94, "Si": 0.0, "Hf": 0.03, "Ga": 0.01, "La": 0.02}, "lowest_empty_state_shares": {"O": 0.53, "Si": 0.01, "Hf": 0.17, "Ga": 0.2, "La": 0.09}, "threshold_shift_V": 0.74, "largest_force_left_eV_per_angstrom": 0.127, "dopants": {"Ga": {"effective_coordination_number": 4.01, "oxygen_bond_angstrom": 1.862, "share_of_its_oxygens_on_Si": 0.18, "share_of_its_oxygens_on_Hf": 0.64}, "La": {"effective_coordination_number": 4.79, "oxygen_bond_angstrom": 2.389, "share_of_its_oxygens_on_Si": 0.09, "share_of_its_oxygens_on_Hf": 0.64}}, "Si_O_Si_bridges": 46, "oxygens_on_one_Si": 4, "O_O_bonds": 0}, "structure_from_the_learned_potentials": {"cell_angstrom": [10.5, 10.5, 28.0], "elements": "O Si Si O Si Si O O O O O O O O Si Si O Si O O Si O Si O O O O O O O O O Si Si Si Si O Si O O O O O O O O O Si Si Si O O Si O Si Si Si O O Si O Si O O O O O O O O Si O O O O Hf O Hf Hf O O Hf O O Hf O O O O O O O O O Hf O O O O Hf Hf O Hf Hf Hf O O Hf O Hf O O Hf Hf Hf O Hf O Hf Hf O Hf O O O O O O O O O O O O Hf O O Hf O O Hf Hf O O Ga O O O Ga Ga O O La O O La Ga Ga O O Ga O O O", "tags": "00111101010010011110101010000111100000111001111110000100010111100000100121211221211121122222111212121221122221222221121211111112212111122221121211111111111111111111", "positions_angstrom": [[3.792, 8.636, 7.422], [7.759, 6.128, 5.689], [9.832, 1.075, 9.175], [5.883, 9.406, 11.924], [0.13, 8.661, 8.715], [1.678, 8.659, 11.392], [2.529, 9.743, 5.492], [3.896, 5.217, 9.585], [0.84, 8.974, 7.296], [9.726, 7.327, 8.767], [9.82, 1.981, 7.824], [0.315, 0.647, 5.804], [1.306, 8.557, 9.826], [5.934, 2.507, 5.398], [5.158, 8.145, 8.163], [6.03, 0.473, 11.68], [8.187, 3.491, 11.603], [3.122, 1.554, 8.686], [4.716, 1.189, 12.34], [5.305, 6.587, 7.78], [0.719, 0.981, 11.775], [7.894, 6.068, 7.3], [2.8, 4.125, 10.11], [7.062, 10.428, 5.352], [6.533, 3.157, 9.435], [6.581, 5.103, 5.24], [7.075, 1.338, 7.55], [5.059, 8.904, 5.115], [7.426, 7.683, 5.28], [3.256, 9.07, 11.645], [0.801, 9.889, 12.041], [6.088, 0.705, 10.083], [7.326, 4.24, 10.407], [0.003, 4.905, 5.827], [1.467, 10.311, 6.577], [2.9, 5.617, 5.622], [6.392, 8.9, 7.42], [5.436, 4.038, 5.706], [3.701, 3.27, 11.188], [4.812, 7.134, 12.287], [8.602, 1.457, 10.136], [0.161, 3.307, 5.674], [8.515, 2.015, 5.501], [6.245, 5.094, 11.208], [2.081, 1.579, 12.447], [0.608, 1.332, 10.18], [2.601, 3.088, 8.859], [8.516, 1.93, 11.689], [6.103, 1.705, 8.804], [7.073, 1.446, 5.932], [10.377, 5.223, 7.426], [4.625, 1.343, 8.13], [3.629, 8.592, 5.786], [8.48, 5.05, 9.53], [6.535, 8.962, 5.781], [9.963, 1.967, 6.204], [4.356, 5.309, 8.045], [0.445, 5.427, 13.943], [9.2, 5.596, 5.106], [3.435, 1.729, 11.55], [3.189, 0.9, 10.179], [4.754, 8.389, 11.354], [9.707, 9.981, 8.938], [1.372, 5.433, 5.154], [4.016, 4.548, 5.034], [2.956, 5.472, 7.247], [5.168, 4.098, 7.321], [2.117, 0.875, 7.651], [9.902, 1.61, 12.484], [3.246, 7.139, 5.214], [9.157, 5.873, 8.279], [7.344, 1.075, 12.408], [4.508, 7.416, 22.966], [2.586, 6.398, 17.318], [1.011, 10.23, 22.921], [4.457, 7.672, 17.423], [6.099, 6.208, 16.931], [1.01, 3.61, 21.431], [4.511, 8.862, 21.444], [10.225, 6.298, 16.955], [6.263, 5.025, 20.949], [2.722, 5.017, 18.867], [3.925, 7.584, 15.479], [1.129, 1.033, 18.522], [4.51, 3.609, 21.433], [0.942, 6.413, 19.272], [4.62, 1.097, 18.855], [6.262, 10.275, 20.959], [1.01, 4.975, 22.906], [8.008, 10.229, 22.92], [8.012, 4.976, 22.906], [2.761, 5.024, 20.95], [7.939, 3.862, 19.236], [9.712, 3.754, 17.395], [1.3, 1.898, 16.633], [8.008, 2.172, 22.962], [8.061, 9.157, 19.247], [8.008, 7.416, 22.964], [4.577, 9.087, 19.204], [6.259, 6.271, 22.536], [9.718, 10.455, 18.855], [4.508, 2.17, 22.964], [1.01, 8.863, 21.446], [9.859, 4.791, 15.493], [8.042, 7.506, 16.968], [2.761, 2.495, 21.148], [9.76, 7.749, 21.154], [8.01, 8.862, 21.444], [9.759, 10.275, 20.964], [6.178, 5.1, 18.78], [6.259, 7.748, 21.153], [2.76, 10.276, 20.961], [9.759, 6.27, 22.536], [9.758, 1.028, 22.545], [2.76, 6.271, 22.536], [8.224, 9.356, 15.338], [9.835, 5.112, 18.858], [1.01, 2.172, 22.96], [6.377, 10.356, 18.808], [6.26, 1.024, 22.542], [2.71, 8.995, 17.371], [7.991, 2.578, 17.502], [1.462, 4.722, 10.752], [4.495, 3.828, 19.332], [9.545, 1.14, 16.973], [3.154, 5.109, 12.973], [8.073, 6.331, 18.586], [9.759, 2.496, 21.15], [4.514, 10.228, 22.918], [9.875, 8.922, 17.286], [4.511, 4.975, 22.906], [0.939, 0.253, 15.364], [1.037, 3.902, 19.33], [0.988, 9.14, 19.338], [2.882, 10.459, 18.778], [9.761, 5.024, 20.948], [6.258, 2.496, 21.149], [8.009, 3.611, 21.431], [2.761, 7.75, 21.154], [6.058, 3.538, 17.34], [1.06, 7.716, 17.834], [2.76, 1.026, 22.543], [8.06, 1.187, 19.082], [1.01, 7.416, 22.965], [1.447, 5.583, 12.385], [3.19, 1.181, 16.719], [8.176, 6.285, 15.403], [3.001, 3.708, 17.249], [4.992, 5.359, 12.515], [4.418, 2.552, 17.706], [5.002, 8.296, 9.751], [5.351, 4.876, 14.316], [3.193, 9.612, 14.644], [0.972, 3.491, 15.52], [1.336, 7.384, 12.253], [3.002, 5.199, 15.207], [9.763, 10.196, 15.788], [6.728, 5.026, 15.457], [4.518, 6.315, 18.949], [6.689, 0.944, 16.994], [6.605, 10.143, 15.697], [6.302, 8.818, 17.195], [5.182, 10.239, 14.701], [8.055, 3.686, 15.525]]}, "structure_after_r2SCAN": {"cell_angstrom": [10.5, 10.5, 28.0], "elements": "O Si Si O Si Si O O O O O O O O Si Si O Si O O Si O Si O O O O O O O O O Si Si Si Si O Si O O O O O O O O O Si Si Si O O Si O Si Si Si O O Si O Si O O O O O O O O Si O O O O Hf O Hf Hf O O Hf O O Hf O O O O O O O O O Hf O O O O Hf Hf O Hf Hf Hf O O Hf O Hf O O Hf Hf Hf O Hf O Hf Hf O Hf O O O O O O O O O O O O Hf O O Hf O O Hf Hf O O Ga O O O Ga Ga O O La O O La Ga Ga O O Ga O O O", "tags": "00111101010010011110101010000111100000111001111110000100010111100000100121211221211121122222111212121221122221222221121211111112212111122221121211111111111111111111", "positions_angstrom": [[3.792, 8.636, 7.422], [7.759, 6.128, 5.689], [9.856, 1.088, 9.179], [5.989, 9.404, 11.842], [0.141, 8.644, 8.721], [1.704, 8.628, 11.391], [2.529, 9.743, 5.492], [3.928, 5.199, 9.588], [0.84, 8.974, 7.296], [9.696, 7.341, 8.755], [9.82, 1.981, 7.824], [0.315, 0.647, 5.804], [1.306, 8.431, 9.842], [5.934, 2.507, 5.398], [5.158, 8.145, 8.163], [6.072, 0.482, 11.666], [8.147, 3.495, 11.611], [3.126, 1.53, 8.686], [4.734, 1.12, 12.349], [5.305, 6.587, 7.78], [0.749, 0.992, 11.747], [7.894, 6.068, 7.3], [2.863, 4.08, 10.1], [7.062, 10.428, 5.352], [6.552, 3.175, 9.408], [6.581, 5.103, 5.24], [7.075, 1.338, 7.55], [5.059, 8.904, 5.115], [7.426, 7.683, 5.28], [3.306, 8.994, 11.606], [0.828, 9.888, 11.955], [6.101, 0.748, 10.08], [7.379, 4.251, 10.349], [0.003, 4.905, 5.827], [1.467, 10.311, 6.577], [2.9, 5.617, 5.622], [6.392, 8.9, 7.42], [5.436, 4.038, 5.706], [3.786, 3.173, 11.117], [4.938, 7.193, 12.36], [8.627, 1.472, 10.14], [0.161, 3.307, 5.674], [8.515, 2.015, 5.501], [6.361, 5.271, 11.017], [2.103, 1.615, 12.39], [0.634, 1.375, 10.161], [2.623, 3.064, 8.848], [8.533, 1.94, 11.688], [6.102, 1.726, 8.79], [7.073, 1.446, 5.932], [10.377, 5.223, 7.426], [4.625, 1.343, 8.13], [3.629, 8.592, 5.786], [8.583, 4.98, 9.505], [6.535, 8.962, 5.781], [9.963, 1.967, 6.204], [4.356, 5.309, 8.045], [0.878, 4.857, 13.875], [9.2, 5.596, 5.106], [3.471, 1.651, 11.516], [3.193, 0.815, 10.155], [4.841, 8.394, 11.332], [9.758, 9.985, 8.981], [1.372, 5.433, 5.154], [4.016, 4.548, 5.034], [2.956, 5.472, 7.247], [5.168, 4.098, 7.321], [2.117, 0.875, 7.651], [9.937, 1.64, 12.47], [3.246, 7.139, 5.214], [9.157, 5.873, 8.279], [7.376, 1.072, 12.41], [4.897, 6.273, 22.551], [2.946, 5.369, 16.911], [1.4, 9.087, 22.506], [4.843, 6.585, 17.074], [6.477, 5.127, 16.586], [1.399, 2.468, 21.016], [4.9, 7.719, 21.029], [10.576, 5.141, 16.701], [6.651, 3.882, 20.534], [3.115, 3.976, 18.459], [4.392, 6.476, 15.149], [1.316, -0.074, 18.267], [4.898, 2.467, 21.018], [1.346, 5.287, 18.896], [5.029, -0.022, 18.494], [6.651, 9.132, 20.544], [1.398, 3.833, 22.491], [8.397, 9.087, 22.505], [8.401, 3.834, 22.491], [3.149, 3.881, 20.535], [8.371, 2.736, 18.827], [10.165, 2.525, 16.98], [1.382, 0.945, 16.382], [8.396, 1.029, 22.547], [8.422, 7.968, 18.777], [8.396, 6.274, 22.549], [4.932, 7.98, 18.774], [6.648, 5.129, 22.121], [10.059, 9.353, 18.458], [4.897, 1.027, 22.549], [1.399, 7.721, 21.031], [10.226, 3.824, 15.165], [8.406, 6.499, 16.758], [3.15, 1.353, 20.734], [10.149, 6.606, 20.739], [8.399, 7.72, 21.03], [10.148, 9.133, 20.549], [6.571, 3.977, 18.38], [6.648, 6.606, 20.738], [3.148, 9.134, 20.546], [10.148, 5.128, 22.121], [10.147, -0.114, 22.13], [3.148, 5.129, 22.121], [8.531, 8.455, 14.768], [10.246, 3.937, 18.462], [1.399, 1.029, 22.546], [6.719, 9.264, 18.392], [6.648, -0.118, 22.128], [3.044, 7.94, 16.944], [8.315, 1.472, 17.116], [1.525, 4.684, 10.73], [4.838, 2.712, 18.97], [9.85, 0.041, 16.568], [3.393, 5.138, 12.76], [8.434, 5.182, 18.24], [10.148, 1.354, 20.735], [4.903, 9.085, 22.503], [10.223, 7.818, 16.807], [4.9, 3.833, 22.491], [1.269, -0.693, 15.062], [1.454, 2.753, 18.876], [1.347, 8.005, 18.928], [3.186, 9.419, 18.35], [10.149, 3.881, 20.533], [6.647, 1.354, 20.735], [8.397, 2.468, 21.016], [3.149, 6.607, 20.739], [6.427, 2.371, 17.064], [1.418, 6.617, 17.456], [3.148, -0.116, 22.129], [8.415, 0.061, 18.717], [1.399, 6.273, 22.55], [1.635, 5.532, 12.345], [3.289, 0.267, 16.728], [8.599, 5.434, 15.068], [3.537, 2.819, 16.814], [5.211, 5.375, 12.419], [4.735, 1.498, 17.431], [5.036, 8.261, 9.746], [5.729, 4.252, 13.836], [3.44, 8.386, 14.351], [1.337, 2.525, 15.116], [1.45, 7.375, 12.372], [3.34, 4.136, 14.818], [10.089, 9.139, 15.32], [7.13, 4.25, 14.969], [4.899, 5.195, 18.57], [7.099, -0.16, 16.61], [6.907, 9.103, 15.25], [6.68, 7.746, 16.772], [5.304, 9.361, 14.596], [8.362, 2.84, 15.205]]}, "run_times": ["melt and quench of 2 cells with the learned potential PET-MAD, 64 runs (164 atoms): 2,254 to 5,695 s each on 4 vCPUs (AMD EPYC, Intel Xeon).", "r²SCAN relaxation, 128 runs (164 atoms): 129 to 1,368 s each on 16 vCPUs (AMD EPYC, Intel Xeon).", "HSE06 single point, 4 runs (164 atoms): 398 to 776 s each on 16 vCPUs (AMD EPYC)."]}